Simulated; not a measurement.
{"formula": "MnGa2WO8", "space_group": "Cmmm", "property": "refractive index and optical absorption", "method": {"name": "r²SCAN+U by independent particles, moved to HSE06's gap, without excitons, local fields, phonons or spin–orbit coupling", "program": "dft", "known_error": "We have no test on magnets, and in our tests on 54 other crystals with direct gaps over 1.2 eV, it missed the refractive index measured below the gap by 3% on average."}, "notes": ["In a magnet one shift for all transitions is crude, and those within an ion's own shell, which colour many such crystals, are missing. If p, d or f levels of W form a band edge, spin–orbit coupling mixes them, which can brighten a weak or forbidden transition, though not one that parity forbids, and can shrink the spread between polarisations.", "The onsets share the error of HSE06's gap. In our tests on 44 magnetic insulators of 3d metals, HSE06 missed the measured gap, mostly an edge of absorption, by 0.7 eV on average, and was usually too wide.", "The remaining notes are on the crystal's structure and ground state.", "In our tests on oxides, the gap in r²SCAN with a U missed measured ones by 0.5 eV on average, and was about as often too wide as too narrow.", "r²SCAN+U can choose the wrong magnetic order, or give one to a crystal that really has none."], "caution": "Some of these results are doubtful; see the notes after them.", "values": {"refractive_index_at_long_wavelengths": 2.34, "electronic_permittivity": 5.49, "refractive_index_at_589_nm": 2.47, "refractive_index_at_589_nm_by_polarisation": {"along a": 2.57, "along b": 2.26, "along c": 2.57}, "birefringence_at_long_wavelengths": 0.269, "birefringence_at_589_nm": 0.315, "abbe_number": null, "onset_of_direct_absorption_at_1_per_μm_eV": 2.98, "onset_above_band_gap_eV": 0.67, "onset_of_direct_absorption_at_10_per_μm_eV": 3.5, "direct_absorption_at_589_nm_per_μm": 0, "efficiency_of_an_ideal_solar_cell_0.5_μm_thick_by_direct_absorption_percent": 4.2}, "structure": {"cell": {"a": 6.316, "b": 6.622, "c": 5.853}, "sites": [["Mn", "2a", 0, 0, 0], ["Ga", "4l", 0, 0.5, 0.242], ["W", "2d", 0, 0, 0.5], ["O", "4g", 0.297, 0, 0], ["O", "4h", 0.3037, 0, 0.5], ["O", "8n", 0, 0.1884, 0.2526]], "relaxed_in": "r²SCAN+U (U = 1.7 eV on Mn and 3 eV on W)", "starting_structure": "a calculated one from the Alexandria database"}, "ground_state": {"method": "r²SCAN+U", "program": "dft", "energy_above_hull_meV_per_atom": 41, "magnetic_order": "antiferromagnetic"}, "notes_on_the_results": {"notes": ["Every transition is moved up by 0.90 eV, which makes the least direct gap 2.32 eV, as in HSE06. That is also its band gap.", "The transition across r²SCAN+U's least direct gap is forbidden or nearly so: its Kane energy 2|p|²/m is under 0.01 eV. The first transition at that point whose mean Kane energy is 1 eV or more lies 2.75 eV higher.", "Direct absorption that is under 1 per μm, but can still matter in a thick piece, begins at the least direct gap of 2.32 eV.", "Some polarisation reaches 1 per μm at 2.95 eV, and at 3.14 eV all of them do, a spread of 0.19 eV. By axis, it is first reached at 2.95 eV along a, 2.98 eV along b and 3.14 eV along c.", "Up to 9 eV, the mean ε₂, smoothed by 0.1 eV, has a peak of 8.3 at 5.6 eV.", "The mean index rises by 0.1170 from 656 to 486 nm, for an Abbe number of 12.6, which doesn't count, since the crystal absorbs at or near those wavelengths.", "Sunlight (AM1.5G) offers 8.7 mA/cm² above the band gap of 2.32 eV, of which a film 500 nm thick on a mirror, with no reflection at its front, absorbs 2.3. With only the radiative loss of a perfect absorber with that gap, a film's efficiency would be 4.2%.", "The order of its spins splits polarisations that the given structure makes alike, so the spread of the onsets is unsure, and the birefringence may owe something to that order."]}, "run_times": {"this_property": ["HSE06 single point with band energies (24 atoms, 30 k-points, bands at 5 k-points, spin-polarised): 44 s on 16 vCPUs (AMD EPYC).", "r²SCAN+U single point with independent-particle optics (24 atoms, 144 k-points, 72-point k-mesh for the optics, 183 bands, k·p interpolation between the k-points, spin-polarised): 2.0 min on 16 vCPUs (AMD EPYC).", "r²SCAN+U single point with independent-particle optics (24 atoms, 144 k-points, 1 k-point for the optics, 50 empty bands, spin-polarised): 31 s on 16 vCPUs (AMD EPYC).", "Together these used 52 vCPU-minutes."]}}